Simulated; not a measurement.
{"property": "capture of carriers at a defect's level", "host": "Hf₀.₅Zr₀.₅O₂ in hafnia's polar orthorhombic form, with Hf and Zr in alternate (001) planes", "formula": "HfZrO4", "space_group": "Pc", "defect": "Sc on a site of Hf next to a vacancy of O", "symbol": "Sc_Hf–v_O", "level": "(+2/+1)", "lies_on": "site 2 of O's 4 kinds (2 Hf and 1 Zr at a mean 2.11 Å in the crystal)", "series": ["Capture at the levels of Sc_Hf–v_O in Hf₀.₅Zr₀.₅O₂ in hafnia's polar orthorhombic form, with Hf and Zr in alternate (001) planes", "Capture at the (+2/+1) level of Sc_Hf in Hf₀.₅Zr₀.₅O₂ in hafnia's polar orthorhombic form, with Hf and Zr in alternate (001) planes, alone and with a neighbouring defect", "Capture at the (+2/+1) level of v_O in Hf₀.₅Zr₀.₅O₂ in hafnia's polar orthorhombic form, with Hf and Zr in alternate (001) planes, alone and with a neighbouring defect"], "method": "Every value is calculated by DFT, and not measured, in our plane-wave PAW DFT code. Each is under its method's name: the screened hybrid HSE06; DD-r²SCAN, which is r²SCAN with a share of 1/ε∞ = 0.205 of unscreened exact exchange; the middle-range hybrid HISS; or plain r²SCAN, whose gap is too narrow. The cell has 144 sites, on r²SCAN's lattice, with one mean-value k-point and smooth cutoffs centred on 510 eV (HSE06 and HISS) and 540 eV (DD-r²SCAN and r²SCAN). Each charge's start came from a search of many sites, shapes and spins in r²SCAN and HSE06, on an earlier build. HSE06 relaxed those starts. To find two states that a downhill path joins, one charge's structure is then given the other charge and relaxed. Each method relaxed both states at those spins, and followed each along the line through the minima, with closed shells kept unpolarised. Lower electronic states were searched for at both minima's structures, and not at the other points. The points take a looser SCF tolerance than the default, which moved a test's energy by under 0.2 meV. Where the carrier leaves its orbital on the defect, the difference of the two curves is extended as a straight line. Levels have Kumagai and Oba's correction (Phys. Rev. B 89, 195205), and count from that method's own band edges. The ions beyond the cell are added, as a second vibration that a point charge displaces, to the relaxation energies, Huang–Rhys factors, light, barriers and cross-sections. Cross-sections follow Alkauskas, Yan and Van de Walle (Phys. Rev. B 90, 075202), on each method's anharmonic curves. All take HSE06's electron–phonon coupling with the bands within 26 meV of the edge, uncorrected for the cell's charge, and a point charge's Sommerfeld factor at HSE06's harmonic mean mass. That analysis is by our own code. There is no spin–orbit coupling, dispersion term, vibrational entropy or narrowing of the gap by vibrations.", "lab_check": {"result": "This kind missed most of the marks that were set before it was compared with measurements. Only its levels passed. The figures are HSE06's, mostly for Si, Ge and GaN, and no gate oxide or silicon nitride was checked.", "levels": "Passed in HSE06 and DD-r²SCAN, and missed in the other two. 55 of 57 were found, and missed by 0.13 eV on average (10% of the gap), and by up to 0.67. DD-r²SCAN's missed by 0.13, HISS's by 0.18 and r²SCAN's by 0.28. Differences within a host missed by 0.14 eV, which is 90% of their mean size, though those over 0.2 eV had the right sign in 93% of pairs. The only three in oxides (Ga₂O₃ and ZnO) were all about 0.4 eV too shallow (34 to 71% of their depth). HSE06's gaps of GaN and AlN are 8% too narrow, and the other hybrids' 5 to 16% too wide. Oxides' gaps may be further off.", "relaxation_energies": "Missed. 20 were too large by 0.17 eV on average (53% of the measured mean), as an offset and not a factor, and the other hybrids' were larger still. In GaN about 0.07 eV of that comes from how the measured ones are defined. Changes within a host were good to 28%, and those over 0.1 eV had the right sign in 96% of pairs. Ten phonon energies were 37% too low, largely as they leave out the ions beyond the cell.", "light": "Missed. All 16 energies were too low, by 0.45 eV on average (17%; DD-r²SCAN's missed by 12% and HISS's by 11%) and by up to 1.3 in ZnO, though changes over 0.2 eV within a host all had the right sign. Ten widths in GaN were within 11% on average, but their order was unreliable.", "cross_sections": "Missed badly. 30 of 44 got a value. The 16 that release under three times their relaxation energy were off by a median factor of 10, and by up to 10⁵. The other 14 were off by a median factor of about 6,000, and by up to 10¹⁰ or more, nearly all too low, as were all 7 at attractive centres.", "barriers": "Missed. The cross-sections' own had a value for only 11, which missed by 0.02 eV on average, or as much as their size. Of the 16 classical barriers on the curves, 8 were under 0.1 eV, and the rest were 0.12 to 2.3 eV. So a high barrier or a small cross-section here doesn't show that the real capture is slow."}, "known_error": "A random sample, of 69 levels of 25 defects, was repeated in HSE06 in a cell about twice as large, at one k-point. In gaps over 2 eV the levels moved by 0.3% of the gap on average, the relaxation energies by 1.5% of their mean and the barriers by 5% of theirs. In narrower gaps those were 1.3%, 7% and 27%, the last mostly in a few cases. Cross-sections typically moved under twofold, but at worst by over 10⁵ (in Ge). By the later, fuller set of those repeats, about one in nine distances between the minima, and one in seven Huang–Rhys factors, moved by 10% or more. Searching 26 crossings in all coordinates changed their barriers by about 20% of their mean, and lowered 5 by over 0.1 eV. In a small cell, VASP's HSE06 repeated 172 sums of the two relaxation energies to 0.3% of their mean in the wider gaps, and to 0.5% in the narrower. In one more it ended in another electronic state, and was 55% higher. A barrier that rests on an extended curve is rough. Searching 61 defects again, with three times the random moves, found a lower state at 7 of their 183 stable charges (4%).", "definitions": "Q is the mass-weighted distance along the straight line from the higher charge's minimum (x = 0) to the lower's (x = 1). A charge's relaxation energy is its energy at the other's structure above its own minimum. Its phonon energy is from the cell's curvature along Q about that minimum, and its Huang–Rhys factor counts the phonons in its relaxation. A barrier on the curves is the least classical energy at which the two states meet, with the carrier at its band's edge. Tunnelling or a crossing off the line can make a real activation energy far lower, and a repulsive centre's field adds to it. Marcus's is (released − λ)²/4λ, for the mean relaxation energy λ, where the two are within twofold. A capture is inverted if it releases more than the final charge's relaxation energy. Light's energies are vertical ones, between the level and that band's edge. They're given where they lie in the gap and both charges keep the carrier on the defect, and don't show that it glows. A width is at half height, for a Gaussian. It takes one vibration along the line for all those in the cell, and so is narrower than they would give wherever soft and stiff ones both take part. A cross-section is for direct capture by many phonons alone, into one final structure, and is the coefficient over √(3kT/m), with the density-of-states mass. It leaves out capture through excited or hydrogen-like states, other vibrations, Auger capture and light, so a real one can be far larger. The carrier is taken to be in its band, though many oxides trap holes by themselves. A host's atom between the sites, with an empty site beside it, has sometimes just swung aside by about 1 Å, with its bonds whole. A small v is a vacancy.", "notes_with_values_in_HSE06_unless_they_name_another_method": ["In this host HSE06 traps a hole with no defect, about 0.35 eV from its band's edge. So a defect binds one only by as much as its level is deeper than that.", "Some of these results are doubtful; see the notes after them."], "band_gap_eV": {"HSE06": 5.62, "DD-r²SCAN": 6.33, "HISS": 6.49, "r²SCAN": 4.47}, "level_above_valence_band_eV": {"HSE06": 0.43, "DD-r²SCAN": 0.83, "HISS": 0.95, "r²SCAN": -0.21}, "distance_between_the_minima_u½Å": {"HSE06": 2.76, "DD-r²SCAN": 2.8, "HISS": 2.86, "r²SCAN": 2.38}, "longest_move_of_an_atom_Å": {"HSE06": 0.18, "DD-r²SCAN": 0.18, "HISS": 0.19, "r²SCAN": 0.14}, "part_of_each_relaxation_energy_from_ions_beyond_the_cell_eV": 0.29, "states": [{"charge": 2, "net_spin_μB": 1, "structure_in_HSE06": "One Sc lies on a 7-fold site of Hf, with 6 O at 2.04 to 2.24 Å. A 3-fold site of O is empty, 2.31 Å from the Sc.", "relaxation_is_a_rough_one_from_an_extended_curve_in": "HSE06, DD-r²SCAN and r²SCAN", "relaxation_energy_eV": {"HSE06": 1.1, "DD-r²SCAN": 1.24, "HISS": 1.39, "r²SCAN": 0.88}, "phonon_energy_meV": {"HSE06": 32, "DD-r²SCAN": 33, "HISS": 34, "r²SCAN": 27}, "Huang_Rhys_factor": {"HSE06": 29.0, "DD-r²SCAN": 33.0, "HISS": 36.0, "r²SCAN": 26.0}}, {"charge": 1, "net_spin_μB": 0, "structure_in_HSE06": "One Sc lies on a 7-fold site of Hf, with 6 O at 2.05 to 2.28 Å. A 3-fold site of O is empty, 2.30 Å from the Sc.", "relaxation_energy_eV": {"HSE06": 1.34, "DD-r²SCAN": 1.39, "HISS": 1.48, "r²SCAN": 1.07}, "phonon_energy_meV": {"HSE06": 35, "DD-r²SCAN": 36, "HISS": 37, "r²SCAN": 35}, "Huang_Rhys_factor": {"HSE06": 33.0, "DD-r²SCAN": 34.0, "HISS": 36.0, "r²SCAN": 26.0}}], "electron_capture": {"reaction": "Sc_Hf–v_O(+2) + e⁻ → Sc_Hf–v_O(+1)", "centre": "attractive", "energy_released_eV": {"HSE06": 5.19, "DD-r²SCAN": 5.5, "HISS": 5.55, "r²SCAN": 4.68}, "barrier_on_the_curves_eV": {"HSE06": "over 2.5", "DD-r²SCAN": "over 2.5", "HISS": "over 2.5"}, "Marcus's_barrier_eV": {"HSE06": "over 2.5", "DD-r²SCAN": "over 2.5", "HISS": "over 2.5", "r²SCAN": "over 2.5"}, "emitted_light_eV": {"HSE06": 3.85, "DD-r²SCAN": 4.11, "HISS": 4.06, "r²SCAN": 3.61}, "its_width_at_0_K_eV": {"HSE06": 0.57, "DD-r²SCAN": 0.58, "HISS": 0.59, "r²SCAN": 0.56}, "doubts_on_the_cross_section": "In HSE06 the capture releases over three times its relaxation energy, where one vibration gives far too little, and other routes usually take over. The coupling along the line is very weak, as it is where symmetry forbids it, so other vibrations, or a band just past the edge, may carry the capture. An attractive centre often captures much faster through its hydrogen-like states.", "direct_multiphonon_cross_section_at_300_K_cm²": {"HSE06": "under 1e-24", "DD-r²SCAN": "under 1e-24", "HISS": "under 1e-24", "r²SCAN": "under 1e-24"}, "in_HSE06": {"coupling_eV_per_u½Å": 0.003, "coupling_taken_at": "Sc_Hf–v_O(+2)", "Sommerfeld_factor_at_300_K": 18.0}}, "hole_capture": {"reaction": "Sc_Hf–v_O(+1) + h⁺ → Sc_Hf–v_O(+2)", "centre": "repulsive", "energy_released_eV": {"HSE06": 0.43, "DD-r²SCAN": 0.83, "HISS": 0.95, "r²SCAN": -0.21}, "barrier_rests_on_an_extended_curve_in": "DD-r²SCAN and r²SCAN", "barrier_on_the_curves_eV": {"DD-r²SCAN": 0.04, "HISS": 0.04}, "Marcus's_barrier_eV": {"HSE06": 0.13, "DD-r²SCAN": 0.04, "HISS": 0.04, "r²SCAN": 0.36}, "absorbed_light_that_frees_the_carrier_eV": {"HSE06": 1.77, "DD-r²SCAN": 2.22, "HISS": 2.43, "r²SCAN": 0.85}, "direct_multiphonon_cross_section_at_300_K_cm²": {"HSE06": 6.4e-18, "DD-r²SCAN": 1.4e-16, "HISS": 1.3e-16, "r²SCAN": 2.8e-22}, "its_range_among_the_hybrids_in_decades": 1.3, "in_HSE06": {"coupling_eV_per_u½Å": 0.039, "coupling_taken_at": "Sc_Hf–v_O(+2)", "Sommerfeld_factor_at_300_K": 0.016, "coefficient_at_300_K_cm³_per_s": 4.7e-11, "cross_section_cm²": {"150 K": 3.6e-19, "450 K": 2.7e-17}, "its_activation_energy_near_300_K_eV": 0.1}}, "agreement_between_methods": {"the_level_lies": {"in the gap's lower half": "HSE06, DD-r²SCAN and HISS", "outside the gap": "r²SCAN"}, "the_lower_barrier_on_the_curves_is": {"the hole's": "HSE06, DD-r²SCAN, HISS and r²SCAN"}, "the_electron's_capture_is": {"inverted": "HSE06, DD-r²SCAN, HISS and r²SCAN"}, "the_hole's_capture_is": {"not inverted": "HSE06, DD-r²SCAN, HISS and r²SCAN"}, "range_of_λ_among_the_hybrids_as_percent_of_its_mean": 17}, "atoms_in_HSE06": {"orbital_that_takes_the_carrier": "By Löwdin's projections at x = 0.5 and one k-point, which can make like atoms differ, it has 63% on O7 (mostly p) and 11% on O10 (mostly p), and 4% on the half of the atoms that is furthest from the defect.", "bonds_and_near_distances_that_change_most_Å_from_+2_to_+1": ["O7–Zr3 2.170 → 2.016", "Zr2–O7 2.267 → 2.125", "O11–Zr3 2.134 → 2.266", "O10–Zr4 2.301 → 2.174", "O7–Sc1 2.239 → 2.132", "O6–Sc1 2.198 → 2.276", "Zr1–Sc1 4.095 → 4.142", "Hf1–Sc1 4.209 → 4.177"], "shortest_distances_between_a_vacancy's_neighbours_Å": ["Zr–Hf 3.82 → 3.82 (3.43 in the perfect crystal)", "Zr–Sc 4.09 → 4.14 (3.72 in the perfect crystal)", "Hf–Sc 4.21 → 4.18 (3.77 in the perfect crystal)"], "columns": "atom | place at x = 0, in Å from the defect's middle | move to x = 1, in Å | moments at x = 0 and 1, in μB | Bader charges likewise", "nearest_atoms": ["Sc1 | 0.50 -0.97 0.37 | 0.00 0.06 0.10 | 0.00 0.00 | 2.15 2.15", "O1 | 1.52 -2.16 -0.94 | -0.01 0.02 0.02 | 0.00 0.00 | -1.38 -1.39", "O2 | 1.68 -2.08 1.64 | -0.01 -0.03 0.01 | 0.00 0.00 | -1.37 -1.37", "O3 | -0.94 -1.73 1.65 | -0.04 -0.03 0.00 | 0.02 0.00 | -1.37 -1.37", "O4 | 1.87 0.39 -0.44 | 0.04 0.00 0.00 | 0.02 0.00 | -1.39 -1.40", "O5 | -1.17 2.99 -0.88 | -0.02 0.01 -0.02 | 0.00 0.00 | -1.41 -1.41", "O6 | -1.15 -1.65 -0.92 | 0.00 0.01 0.01 | 0.00 0.00 | -1.40 -1.40", "O7 | 0.96 0.34 2.12 | -0.01 -0.06 0.06 | 0.76 0.00 | -0.87 -1.36", "Zr1 | 0.15 2.06 -2.36 | -0.01 0.01 -0.01 | 0.00 0.00 | 2.71 2.70", "Hf1 | -2.43 2.05 0.45 | 0.00 0.01 0.00 | 0.00 0.00 | 2.75 2.74", "O8 | -1.56 0.93 2.00 | -0.07 -0.01 0.00 | 0.03 0.00 | -1.37 -1.38", "O9 | -3.02 0.33 -0.41 | -0.01 0.01 0.00 | 0.00 0.00 | -1.38 -1.39", "Zr2 | 2.75 -0.77 2.95 | -0.07 0.09 -0.04 | 0.00 0.00 | 2.74 2.74", "Zr3 | -0.01 2.12 2.92 | 0.07 -0.16 -0.03 | 0.00 0.00 | 2.74 2.74", "O10 | 3.43 0.94 2.10 | 0.13 0.04 0.02 | 0.10 0.00 | -1.31 -1.37", "O11 | -1.22 3.35 4.16 | 0.01 -0.02 -0.01 | 0.00 0.00 | -1.38 -1.39", "Zr4 | 5.31 2.00 2.87 | 0.01 -0.01 -0.01 | 0.00 0.00 | 2.75 2.75"]}, "curves_in_HSE06": {"columns": "x | Q in u½Å | the cell's energy in eV above its own minimum, of Sc_Hf–v_O(+2) | of Sc_Hf–v_O(+1). Brackets mark a point that the curve leaves out, as one charge's electrons are changing their state there or before it, and a dash one that wasn't obtained.", "points": ["-1.68 | -4.62 | 2.601 | 6.821", "-1.23 | -3.39 | 1.400 | 4.848", "-0.81 | -2.23 | 0.601 | 3.258", "-0.40 | -1.09 | 0.144 | 1.994", "0.00 | 0.00 | 0.000 | 1.051", "0.25 | 0.69 | 0.056 | 0.602", "0.50 | 1.38 | 0.219 | 0.273", "0.75 | 2.07 | 0.469 | 0.070", "1.00 | 2.76 | (0.661) | 0.000", "1.36 | 3.74 | (0.794) | 0.149", "1.71 | 4.71 | (1.231) | 0.613", "2.06 | 5.68 | (2.003) | 1.415", "2.42 | 6.66 | (3.173) | 2.618"]}, "host_crystal": {"primitive_cell_Å": ["0.0000 5.0511 0.0000", "-0.0077 0.0000 5.0781", "5.2654 0.0000 -0.0080"], "supercell_matrix": [[-2, 1, -1], [1, -2, -1], [-1, -2, 1]], "nearest_image_Å": 12.5, "means_over_directions_in_r²SCAN": {"optical_permittivity": 4.88, "static_permittivity": 23.6, "mean_longitudinal_optical_phonon_meV": 83}, "masses_of_one_band_and_valley_in_HSE06": {"electron": {"density_of_states": 1.8, "harmonic_mean": 1.8}, "hole": {"density_of_states": 2.5, "harmonic_mean": 1.7}}}, "notes_on_the_results": {"notes_with_values_in_HSE06_unless_they_name_another_method": ["In r²SCAN the level lies outside the gap, so one of the two charges would give up its carrier to a band.", "With no defect, this host traps two holes in HSE06 as an O–O bond, and this level is little deeper than that, if at all. "]}, "run_times": ["HSE06 relaxation and search for lower electronic states in our DFT code, 3 runs (143 atoms): 31 to 34 s each on one H100.", "HSE06 in our DFT code: both charges' relaxations, the points of both curves, and the searches for lower electronic states (143 atoms): 269 s on one H100.", "HSE06 relaxation of the perfect supercell, and band edges in the primitive cell, in our DFT code (144 atoms): 24 s on one H200.", "HSE06 electron–phonon couplings with the band edges in our DFT code (143 atoms): 109 s on one H100.", "DD-r²SCAN in our DFT code: both charges' relaxations, the points of both curves, and the searches for lower electronic states (143 atoms): 296 s on one H100.", "DD-r²SCAN relaxation of the perfect supercell, and band edges in the primitive cell, in our DFT code (144 atoms): 24 s on one H200.", "HISS in our DFT code: both charges' relaxations, the points of both curves, and the searches for lower electronic states (143 atoms): 281 s on one H100.", "HISS relaxation of the perfect supercell, and band edges in the primitive cell, in our DFT code (144 atoms): 34 s on one H200.", "r²SCAN in our DFT code: both charges' relaxations, the points of both curves, and the searches for lower electronic states (143 atoms): 1,206 s on 32 vCPUs (AMD EPYC 9755).", "r²SCAN relaxation of the perfect supercell, and band edges in the primitive cell, in our DFT code (144 atoms): 17 s on 32 vCPUs (AMD EPYC)."]}